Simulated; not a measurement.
{"formula": "NbMnB3", "space_group": "Cmcm", "property": "magnetocrystalline anisotropy and orbital moments", "method": {"name": "r²SCAN with spin–orbit coupling, in the projected form, by second variation, summed by tetrahedra", "program": "dft", "known_error": "On 20 ferromagnetic metals in our tests, given their measured structures and orders, it had the measured easy direction for 16 and the anisotropy constant within a factor of two for 10, but another order can reverse its sign. r²SCAN has no unique form for spins that can tilt. On 60 random magnets with small cells, in the DFT code but with smearing, older PAW data and coarser k-meshes, the spin–orbit part in its multicollinear form, which we trust less, differed from the projected form's by a median of 21%, and had the other sign for 6. In the projected form, second variation came within 10% of self-consistent runs for 56 of the 58 of those that had both."}, "notes": ["The anisotropy is for 0 K, and includes the dipolar energy. We haven't tested the orbital moments against measurements.", "An element's sites are numbered as they come in the structure.", "The remaining notes are on the crystal's structure and ground state.", "r²SCAN can give a metal moments that are too large, or that the real one lacks, and can choose the wrong order."], "structure": {"cell": {"a": 3.209, "b": 18.317, "c": 3.054}, "sites": [["Nb", "4c", 0, 0.0738, 0.25], ["Mn", "4c", 0, 0.7941, 0.25], ["B", "4c", 0, 0.3747, 0.25], ["B", "4c", 0, 0.4752, 0.25], ["B", "4c", 0, 0.677, 0.25]], "relaxed_in": "r²SCAN", "starting_structure": "a calculated one from the Open Quantum Materials Database"}, "values": {"anisotropy_constant_MJ_per_m3": 0.52, "anisotropy_energy_meV_per_magnetic_atom": 0.15, "easy_axis": "c", "hard_axis": "b", "direction_is_clear_of_the_k_point_error": true, "orbital_moments_μB": {"spins along c": {"Nb": -0.005, "Mn": 0.019}, "spins along a": {"Nb": -0.004, "Mn": 0.022}}}, "ground_state": {"method": "r²SCAN", "program": "dft", "energy_above_hull_meV_per_atom": 3, "magnetic_order": "antiferromagnetic"}, "notes_on_the_results": {"notes": ["In the calculated order, spins are parallel out to 7.11 Å, and opposed in all of the Mn–Mn pairs at 7.70 Å and in none at 7.97 Å. The real crystal's pattern can be another.", "Spin–orbit coupling is added to the collinear state by second variation. In r²SCAN the spin moments within atomic spheres are Nb ±0.06, Mn ±2.32, B3 ±0.08 μB.", "The easiest direction is c. Spins along a cost 0.146 meV per magnetic atom more, and along b, the hardest, 0.252. The barrier between the first two is K = 0.52 MJ/m³, to within about 0.01 from the k-points and how they are summed.", "In meV per magnetic atom, the energy along a less that along c is made of +0.145 from spin–orbit coupling in second variation with smearing, +0.000 from removing the smearing and +0.001 from the dipolar fields between the atoms (without a sample's shape). Half the change in each element's spin–orbit energy is Nb +0.010, Mn +0.134, B +0.000. That splits what two elements cause together equally between them, and would add up to the first part if second order were exact.", "Orbital moments are means over a site's atoms, projected on orthogonalised (Löwdin) atomic orbitals, in second variation, and positive where parallel to the atom's spin.", "The dipolar part is summed over the spin density of the run without spin–orbit coupling. It leaves out each atom's field on itself, taking an atom to be all the points that lie nearest to it. With touching spheres as the atoms, it would be +0.003 meV per magnetic atom, in place of +0.001.", "In its projected form, r²SCAN sees the spin density only along the direction that is being tested, so a tilt of the spins away from that direction has no exchange field.", "The finest k-mesh has 1,920 points. The directions' energies are summed on it by tetrahedra, which have no smearing but converge more slowly with the k-mesh. The density, the spin and orbital moments and the elements' shares have a Gaussian smearing of 0.1 eV. The PAW data and the cutoff, of 528 eV, are the defaults of the DFT code."]}, "run_times": {"this_property": ["r²SCAN single point (20 atoms, 240 k-points, spin-polarised): 11 s on 8 vCPUs (Intel Xeon).", "NumPy and SciPy, dipolar sum over the spin density: 4 s on 8 vCPUs (Intel Xeon).", "r²SCAN single point with force-theorem magnetic anisotropy, continued from the converged state (20 atoms, 240 k-points, 1,920-point k-mesh for the non-self-consistent bands, spin-polarised): 3.3 min on 8 vCPUs (Intel Xeon).", "Together these used 29 vCPU-minutes."]}}